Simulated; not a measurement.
{"formula": "BaGaAlTe4", "space_group": "P4/nbm", "property": "point defect", "of": {"defect": "Si on Al's site"}, "method": {"name": "r²SCAN+rVV10 supercell at one k-point, searched from several starting structures in PBEsol, corrected for its size, and set against HSE06's band edges", "program": "VASP 6.6.1, with our DFT code for the band edges and the permittivity, and pydefect 0.10.1 for the correction"}, "notes": ["Charges from +1 to −1 were calculated, in a supercell of 56 atoms whose images lie 13.4 Å apart. There, at one mean-value k-point, away from Γ, VASP relaxed ten defect structures with PBEsol, and then, with r²SCAN+rVV10, the best at each charge that the defect held. A relaxation stops, often at its first step in the second functional, once it is predicted to gain under 4 meV more in the first or 8 meV in the second, and that gain is counted. One that runs out of steps may have up to 50 meV left. The size correction (after Kumagai and Oba) uses a static permittivity of 9.3 to 11.8 by axis.", "Only the nearest neighbours are listed, so longer bonds may be left out.", "The remaining notes are on the crystal's structure and ground state.", "The gap in r²SCAN+rVV10 is typically 20 to 30% too narrow, by our tests.", "With spin–orbit coupling a gap in r²SCAN+rVV10 is usually too narrow, so it needn't be nearer the real one than the gap without."], "caution": "Some of these results are doubtful; see the notes after them.", "structure": {"origin_choice": 2, "cell": {"a": 8.511, "c": 6.724}, "sites": [["Ba", "2a", 0.25, 0.25, 0], ["Ga", "2c", 0.75, 0.25, 0], ["Al", "2d", 0.75, 0.25, 0.5], ["Te", "8m", 0.0812, 0.9188, 0.2525]], "relaxed_in": "r²SCAN+rVV10", "starting_structure": "a calculated one, made by putting other elements into a structure from the Materials Project or the Crystallography Open Database and relaxing it with the learned potential PET-OMat"}, "values": {"host_band_gap_eV": 1.67, "stable_charges": [1, 0], "transition_levels": [{"charges": "+1/0", "above_valence_band_eV": 1.46, "below_conduction_band_eV": 0.21}], "formation_energy_with_fermi_level_at_valence_band_top_eV": {"+1": -0.66, "0": 0.8}, "formation_energy_with_fermi_level_in_mid_gap_eV": 0.17, "growth_for_these_energies": {"favours_the_defect": "most", "chemical_potentials_from_elements_at_0_K_eV": {"Si": -0.24, "Al": -1.49}, "in_equilibrium_with": ["solid BaGa₂Te₄ (structure by analogy)", "solid Si₂Te₃ from our own calculations", "solid Ba₂Si₂Te₅ (structure by analogy)"]}, "unpaired_electrons": {"+1": 0, "0": 1}, "capture_of_a_carrier": {"charge_before": 0, "captures": "hole", "zero_phonon_line_eV": 1.46, "relaxation_energy_eV": 0.17, "mean_phonon_energy_meV": 17, "huang_rhys_factor": 9.6, "classical_barrier_to_nonradiative_capture_eV": 2.49, "emission_peak_if_radiative_eV": 1.29, "emission_width_at_300_K_eV": 0.22}}, "ground_state": {"method": "r²SCAN+rVV10", "program": "our DFT code", "energy_above_hull_meV_per_atom": 0, "magnetic_order": "none"}, "notes_on_the_results": {"notes": ["Aligned by the mean electrostatic potential, HSE06's valence-band top lies 0.20 eV below r²SCAN+rVV10's, and its conduction-band bottom 0.17 eV above r²SCAN+rVV10's, whose gap is 1.29 eV with the supercell's settings. These values leave out spin–orbit coupling, which narrows the ground state's gap by 0.25 eV. Unless it is said below, a deep level stays put while those edges move, so its depth changes by that edge's shift.", "No negative state was found to be stable in the gap (though the crossing (0/−1) lies only 0.12 eV inside the conduction band).", "At a charge of +1, it has 4 Te at 2.54 Å, where Al had 4 Te at 2.63 Å. At a charge of 0, with one unpaired electron and 54% of the atoms' spin on one Si and four Te, it has 4 Te at 2.59 Å, where Al had 4 Te at 2.63 Å.", "At a charge of 0 the defect can capture a hole from the valence-band top, which frees 1.46 eV. The atoms then move, by 1.8 amu^½ Å in mass-weighted distance, and give 0.17 eV to phonons, so the emission peaks at 1.29 eV. Of that relaxation, 0.07 eV is the correction for the cell's size, mostly for the ions' polarisation beyond it. The motion and its forces are only those within the cell. By the forces that set off that motion, the phonons' mean energy is 17 meV, and so the Huang–Rhys factor is 9.6. That makes the band 0.13 eV wide at half its height in the cold, and 0.22 eV at 300 K. The two states' parabolas cross 2.5 eV up, which is the classical barrier to capture without light. Any error in HSE06's gap passes into these energies. Stiff modes rule the phonons' mean energy, so the Huang–Rhys factor is a lower bound. In our tests in GaN, this method's emission peaks were 0.15 to 0.9 eV too low.", "At a charge of −1 the extra electrons spread widely from each of the search's usual starting structures that settled in PBEsol, whose conduction band lies too low. So three distorted starting structures were relaxed again at a k-point where that band lies 0.26 eV higher. The lowest structure that kept those electrons localised was relaxed in r²SCAN+rVV10 at the usual k-point, and kept them there too.", "These numbers aren't settled, and are only for information. With the Fermi level at the valence-band top, the formation energy came out at 2.58 eV at a charge of −1.", "With the Fermi level less than 0.66 eV above the valence-band top its energy is below zero, so it would form until it had pushed the Fermi level back."], "on_the_method": {"known_error": "Twenty donors' levels were 0.15 eV from measured ones on average, but the seven deeper than 0.1 eV were 0.4 off and the worst 1.4; formation energies were 0.5 eV off for Schottky and Frenkel pairs, nearly all in halides, and a like calculation of neutral oxygen vacancies was 0.8 eV off."}}, "run_times": {"this_property": ["Our DFT code, r²SCAN single point, 2 runs (14 atoms): 13 s (24 k-points) and 21 s (72 k-points) on 4 vCPUs (AMD EPYC).", "Our DFT code, r²SCAN single point with band energies (14 atoms, 24 k-points, bands at 34 k-points): 16 s on 16 vCPUs (AMD EPYC).", "Our DFT code, r²SCAN single point with band energies, 2 runs (14 atoms, 24 k-points): 19 s (bands at 11 k-points) and 19 s (bands at 8 k-points) on 4 vCPUs (AMD EPYC).", "Our DFT code, HSE06 single point with band energies (14 atoms, 36 k-points, bands at 1 k-point): 3.0 min on 16 vCPUs (AMD EPYC).", "Our DFT code, r²SCAN single point with band energies (14 atoms, 54 k-points, bands at 4 k-points): 16 s on 4 vCPUs (AMD EPYC).", "Our DFT code, r²SCAN DFPT Γ-point phonons, permittivity and Born charges with their ground state (14 atoms, 54 k-points, further k-points of its own for the field's response): 78 s on 16 vCPUs (AMD EPYC).", "pydefect, finite-size charge corrections, 12 runs: 2 to 3 s each on 4 vCPUs, summing to 25 s.", "Its runs, timed or not, include those on the perfect crystal, and any on an element, but not those behind its hull of competing phases."]}}